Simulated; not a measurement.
{"formula": "Ca3Al2N4", "space_group": "C2/c", "property": "point defect", "of": {"defect": "O on N's site", "site": ["N", "8f", 0.1632, 0.0734, 0.5817]}, "method": {"name": "r²SCAN supercell at one k-point, searched from several starting structures in PBEsol, relaxed in VASP, given its energies by single points in our DFT code, corrected for its size, and set against HSE06's band edges", "program": "VASP 6.6.1 for the supercells' structures, with our DFT code for their energies, our DFT code for the band edges and the permittivity, and pydefect 0.10.1 for the correction", "known_error": "Twenty donors' levels were 0.15 eV from measured ones on average, but the seven deeper than 0.1 eV were 0.4 off and the worst 1.4; formation energies were 0.5 eV off for Schottky and Frenkel pairs, nearly all in halides, and a like calculation of neutral oxygen vacancies was 0.8 eV off. All those tests but the oxygen vacancies' had VASP's energies for the supercells, and not our DFT code's. The cells weren't relaxed again in our DFT code, which would usually change the energies only slightly."}, "notes": ["Charges from +1 to −1 were calculated, in a supercell of 72 atoms whose images lie 9.9 Å apart. There, at one mean-value k-point, away from Γ, VASP relaxed nine defect structures with PBEsol, and then, with r²SCAN, the best at each charge that the defect held. A relaxation stops, often at its first step in the second functional, once it is predicted to gain under 4 meV more in the first or 8 meV in the second, and that gain is counted. One that runs out of steps may have up to 50 meV left. The size correction (after Kumagai and Oba) uses a static permittivity of 15 to 20 by axis. Of two sites it is on the one that is lowest at a charge of +1, by 0.19 eV in PBEsol. Its other charges were started only there, and on another site its levels may differ.", "The remaining notes are on the crystal's structure and ground state.", "The gap in r²SCAN is typically 20 to 30% too narrow, by our tests."], "caution": "Some of these results are doubtful; see the notes after them.", "values": {"host_band_gap_eV": 3.75, "stable_charges": [1, 0], "transition_levels": [{"charges": "+1/0", "above_valence_band_eV": 3.69, "below_conduction_band_eV": 0.06, "kind": "shallow donor"}], "formation_energy_with_fermi_level_at_valence_band_top_eV": {"+1": -1.2, "0": 2.48, "-1": 6.91}, "formation_energy_with_fermi_level_in_mid_gap_eV": 0.67, "growth_for_these_energies": {"favours_the_defect": "most", "chemical_potentials_from_elements_at_0_K_eV": {"O": -6.32, "N": -2.45}, "in_equilibrium_with": ["solid Ca₃Al₃N₅ from the Materials Project", "solid Ca₂N from the Materials Project", "solid CaO from the Materials Project"]}}, "structure": {"cell": {"a": 10.553, "b": 8.23, "c": 5.495, "beta": 92.14}, "sites": [["Ca", "4e", 0, 0.1014, 0.25], ["Ca", "8f", 0.1157, 0.362, 0.546], ["Al", "8f", 0.2047, 0.1187, 0.912], ["N", "8f", 0.1221, 0.319, 0.0194], ["N", "8f", 0.1632, 0.0734, 0.5817]], "relaxed_in": "r²SCAN", "starting_structure": "a measured one from the Crystallography Open Database"}, "ground_state": {"method": "r²SCAN", "program": "our DFT code", "energy_above_hull_meV_per_atom": 0, "magnetic_order": "none"}, "notes_on_the_results": {"notes": ["Aligned by the mean electrostatic potential, HSE06's valence-band top lies 0.57 eV below r²SCAN's, and its conduction-band bottom 0.23 eV above r²SCAN's, whose gap is 2.95 eV with the supercell's settings. Unless it is said below, a deep level stays put while those edges move, so its depth changes by that edge's shift.", "The formation energies and levels are from single points in our DFT code with r²SCAN, at the same k-point, on the structures that VASP relaxed: the perfect cell's and the defect's at charges of +1 and −1. The elements' energies are our DFT code's too, as the chemical potentials are. The structures, the spins, the orbitals that decide which states count and the band masses are VASP's. So are r²SCAN's own gap and band edges above.", "The level (+1/0) is shallow: no deeper state of its electron was found by a search that began in PBEsol, and a hydrogen-like model with a calculated band mass of 1.3 free-electron masses binds it by roughly 0.063 eV. No negative state was found to be stable in the gap (though the crossing (+1/−1) lies only 0.31 eV inside the conduction band).", "At a charge of +1, it has 2 Al at 1.90 Å and 4 Ca at 2.48 to 2.61 Å, where N had 2 Al at 1.89 Å and 4 Ca at 2.43 to 2.52 Å.", "At a charge of −1 it or the atoms near it can rearrange, but the best such structure that was found misses being stable by 0.68 eV where it comes nearest: it has 1 Al at 1.79 Å and 4 Ca at 2.18 to 2.61 Å, where N had 2 Al at 1.89 Å and 4 Ca at 2.43 to 2.52 Å (of which 1 Ca is now 3.76 Å away and 1 Al is now 3.30 Å away), and lies 1.5 Å off the site.", "At a charge of −1 the extra electrons spread widely from each of the search's usual starting structures that settled in PBEsol, whose conduction band lies too low. So three distorted starting structures were relaxed again at a k-point where that band lies 0.39 eV higher. The lowest structure that kept those electrons localised was relaxed in r²SCAN at the usual k-point, and kept them there too.", "N₂ and O₂ are taken as no richer than at 1000 K and 1 bar, and all else is at 0 K. With the Fermi level less than 1.20 eV above the valence-band top its energy is below zero, so it would form until it had pushed the Fermi level back.", "Only the nearest neighbours are listed, so longer bonds may be left out. HSE06 often makes so wide a gap too narrow, by a few tenths of an eV or, in the widest, by over 2 eV, so levels may lie further from one edge or both than is given, and one just inside the true gap may be missed. The edges' error also passes into the formation energies of charged states, and of those with a shallow or localised carrier.", "Another form of this crystal is 5 meV per atom lower, so this one may be unstable to a distortion that this supercell can't hold."]}, "run_times": {"this_property": ["Our DFT code, r²SCAN single point, 4 runs: from 7 s (18 atoms, 48 k-points) to 86 s (72 atoms, 1 k-point, charged cell) on 4 vCPUs, summing to 3.5 min.", "Our DFT code, HSE06 single point with band energies (18 atoms, 50 k-points, bands at 2 k-points): 86 s on 16 vCPUs (AMD EPYC).", "Our DFT code, r²SCAN single point with band energies (18 atoms, 90 k-points, bands at 4 k-points): 13 s on 4 vCPUs (AMD EPYC).", "Our DFT code, r²SCAN DFPT Γ-point phonons, permittivity and Born charges with their ground state (18 atoms, 72 k-points, further k-points of its own for the field's response): 33 s on 16 vCPUs (AMD EPYC).", "pydefect, finite-size charge corrections, 10 runs: 2 to 3 s each on 4 vCPUs, summing to 24 s.", "Its runs, timed or not, include those on the perfect crystal, and any on an element, but not those behind its hull of competing phases."]}}